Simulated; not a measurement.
{"formula": "Ti2Pt2GaAl", "space_group": "P-6m2", "property": "magnetic ground state among collinear orders", "method": {"name": "r²SCAN", "program": "dft", "known_error": "On metals with no moment on V to Ni or in an f shell in our tests, it told rightly whether a magnet has a net moment or is an antiferromagnet in 4 of 7, gave moments to 7 of 18 that have no magnetic order, and made weak magnets' moments several times too large. Its competing phases and elements may have used any of our builds. Put on one zero, their energies agreed within 0.13 meV per atom in nine of ten, but about one magnetic run in fifty ended in another state."}, "notes": ["The moments are spins alone, and a site's is that within a sphere whose radius is about 0.4 of its atom's shortest bond.", "The values with spin–orbit coupling rest on a further run, with no atom moved and the spins started along c. All the others leave it out.", "r²SCAN can give a metal moments that are too large, or that the real one lacks, and can choose the wrong order."], "caution": "Some of these results are doubtful; see the notes after them.", "structure": {"cell": {"a": 4.38, "c": 5.526}, "sites": [["Ti", "2g", 0, 0, 0.2562], ["Pt", "1c", "1/3", "2/3", 0], ["Pt", "1f", "2/3", "1/3", 0.5], ["Ga", "1d", "1/3", "2/3", 0.5], ["Al", "1e", "2/3", "1/3", 0]], "relaxed_in": "r²SCAN", "starting_structure": "a calculated one from the Open Quantum Materials Database"}, "values": {"magnetic_order": "antiferromagnetic", "kind_of_order_is_decided_in_this_method": true, "net_moment_μB_per_formula_unit": 0.0, "site_moments_μB": {"Ti": [0.43, -0.43]}, "with_spin_orbit": {"sizes_of_spin_moments_μB": {"Ti": 0.43}}, "without_it_on_the_same_k_points": {"sizes_of_spin_moments_μB": {"Ti": 0.44}}, "list_of_orders": [{"order": "the ground state's order (spins opposed in none of the Ti–Ti pairs at 2.76 Å, all at 2.84 Å and none at 4.36 Å)", "energy_meV_per_magnetic_atom": -4.5}, {"order": "spins opposed in none of the Ti–Ti pairs at 2.76 Å, all at 2.84 Å and 1/3 at 4.36 Å", "energy_meV_per_magnetic_atom": -3.7}, {"order": "spins opposed in none of the Ti–Ti pairs at 2.76 Å, all at 2.84 Å and 2/3 at 4.36 Å", "energy_meV_per_magnetic_atom": -3.1}, {"order": "parallel spins (0.6 μB on Ti)", "energy_meV_per_magnetic_atom": 0}, {"order": "spins opposed in all of the Ti–Ti pairs at 2.76 Å, none at 2.84 Å and none at 4.36 Å", "energy_meV_per_magnetic_atom": 16.5}]}, "ground_state": {"method": "r²SCAN", "program": "dft", "energy_above_hull_meV_per_atom": 13}, "notes_on_the_results": {"notes": ["By their coarse meshes of k-points, the list's energies can be several meV off.", "Spins are parallel out to 2.69 Å, and opposed in all of the Ti–Ti pairs at 2.83 Å. The spins form (001) layers 2.8 Å apart, two up and two down.", "This is the lowest state found from ten collinear starts. The list's distances and energies, per Ti, are from rougher runs with fewer k-points, on the structure relaxed from parallel spins. With the two compared states relaxed and with the full k-points, this state lies 12.6 meV per Ti below parallel spins. The list leaves out further states, from +1.3 up."]}}